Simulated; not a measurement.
{"formula": "Ba2MgWO6", "space_group": "Fm-3m", "property": "relaxed structure and ground state", "method": {"name": "rev-vdW-DF2", "program": "VASP 6.6.1", "in_general": "The crystal is relaxed with density functional theory in VASP, a plane-wave PAW code, using rev-vdW-DF2, a nonlocal van der Waals functional, with spin. DFT starts from a learned potential's guess (PET-MAD or PET-OMat) where that lies near the starting structure, and from the starting structure too where the guess goes far. A few collinear magnetic orders are tried wherever a moment survives, and the relaxation keeps the starting symmetry unless such an order lowers it. All this is at 0 K, for perfectly ordered crystals, without zero-point energy, spin–orbit coupling or a Hubbard U. VASP gives the energies, forces and stresses, and our own optimiser moves the atoms and the cell, with the stress corrected for the finite cutoff."}, "values": {"volume_Å3_per_atom": 13.37, "density_g_per_cm3": 7.19, "formation_energy_eV_per_atom": -2.963, "band_gap_eV": 2.89, "least_direct_gap_eV": 2.94, "magnetic_order": "none"}, "structure": {"cell": {"a": 8.118}, "sites": [["Ba", "8c", 0.25, 0.25, 0.25], ["Mg", "4a", 0, 0, 0], ["W", "4b", 0.5, 0.5, 0.5], ["O", "24e", 0.2611, 0, 0]], "relaxed_in": "rev-vdW-DF2", "starting_structure": "a measured one from the Crystallography Open Database", "before_relaxation": {"space_group": "Fm-3m", "cell": {"a": 8.108}, "sites": [["Ba", "8c", 0.25, 0.25, 0.25], ["Mg", "4a", 0, 0, 0], ["W", "4b", 0.5, 0.5, 0.5], ["O", "24e", 0.262, 0, 0]]}}, "measured": ["Measured at an unlisted temperature: a = 8.108 Å (Day et al., Journal of Solid State Chemistry, 2011; COD 1563080). The relaxed volume is 0.4% larger. In the measured cell, the relaxed fractional coordinates put every atom within 0.01 Å of its measured place."], "notes_on_the_results": {"notes": ["Relaxed Ba₂MgWO₆: space group Fm-3m, 10 atoms in the primitive cell, 13.37 Å³ per atom, 7.19 g/cm³", "Neighbours: Ba has 12 O at 2.87 Å [BaO₁₂ cuboctahedron]. Mg has 6 O at 2.12 Å [MgO₆ octahedron]. W has 6 O at 1.94 Å [WO₆ octahedron]. O has 1 W at 1.94 Å, 1 Mg at 2.12 Å and 4 Ba at 2.87 Å. The shortest Ba–Mg distance is 3.52 Å and Ba–W 3.52 Å.", "Formation energy: −2.963 eV per atom, from bcc Ba (space group Im-3m), hcp Mg (space group P6_3/mmc), bcc W (space group Im-3m) and O₂ molecules.", "Magnetism: no moments survive from a start with parallel spins.", "Band gap (rev-vdW-DF2): 2.89 eV, indirect, from Γ to X. The least direct gap is 2.94 eV, at X."]}, "run_times": {"this_calculation": ["VASP, rev-vdW-DF2 single point, 2 runs (10 atoms): 47 s (4×4×4 k-mesh, spin-polarised, light settings) and 62 s (6×6×6 k-mesh) on 16 vCPUs.", "The learned potential PET-OMat, finite-difference Hessian to precondition DFT's relaxation (10 atoms): 9 s on 4 vCPUs (AMD EPYC).", "VASP, rev-vdW-DF2 relaxation (10 atoms, 4×4×4 k-mesh, 3 steps): 99 s on 16 vCPUs (AMD EPYC).", "VASP, rev-vdW-DF2 single point with band energies (10 atoms, 4×4×4 k-mesh, bands at 50 k-points): 51 s on 16 vCPUs (AMD EPYC).", "Together these used 70 vCPU-minutes."]}}